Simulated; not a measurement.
{"formula": "Tl2IF5", "space_group": "P-1", "property": "refractive index and optical absorption", "method": {"name": "r²SCAN+rVV10 by independent particles, moved to HSE06's gap, without excitons, local fields, phonons or spin–orbit coupling", "program": "dft", "known_error": "In our tests on 54 crystals with direct gaps over 1.2 eV, it missed the refractive index measured below the gap by 3% on average, while Abbe numbers were about a quarter too high, and absorption near the edge was often only half the measured."}, "notes": ["Local fields would lower the index and the absorption most for light polarised perpendicular to its layers. In our tests on four layered semiconductors, that index less the one within the layers was 0.2 to 0.6 too high, so a large birefringence may be half the real one, and a small one many times too small or of the wrong sign. If p, d or f levels of Tl and I form a band edge, spin–orbit coupling mixes them, which can shrink the spread between polarisations.", "The onsets share the error of HSE06's gap. In our tests on 150 semiconductors to which it gave 1 to 4 eV, HSE06 missed the measured gap by 0.3 eV on average, and was up to about 1 eV too narrow in ionic ones.", "Coordinates of k are in the reciprocal axes of the conventional cell.", "The remaining notes are on the crystal's structure and ground state.", "The gap of a halide in r²SCAN+rVV10 is typically 25 to 35% too narrow, by our tests."], "caution": "Some of these results are doubtful; see the notes after them.", "structure": {"cell": {"a": 3.632, "b": 6.598, "c": 7.136, "alpha": 116.66, "beta": 82.43, "gamma": 91.59}, "sites": [["Tl", "2i", 0.4522, 0.3295, 0.6439], ["I", "1a", 0, 0, 0], ["F", "1g", 0, 0.5, 0.5], ["F", "2i", 0.1372, 0.0133, 0.2738], ["F", "2i", 0.2094, 0.3087, 0.0521]], "relaxed_in": "r²SCAN+rVV10", "starting_structure": "a calculated one from the Alexandria database"}, "values": {"refractive_index_at_long_wavelengths": 1.95, "electronic_permittivity": 3.79, "refractive_index_at_589_nm": 2.02, "refractive_index_at_589_nm_by_polarisation": {"at 52° from a": 1.87, "at 21° from b": 2.06, "at 38° from a": 2.11}, "birefringence_at_long_wavelengths": 0.208, "birefringence_at_589_nm": 0.24, "abbe_number": 17, "onset_of_direct_absorption_at_1_per_μm_eV": 3.65, "onset_above_band_gap_eV": 0.31, "onset_of_direct_absorption_at_10_per_μm_eV": 3.93, "direct_absorption_at_589_nm_per_μm": 0, "efficiency_of_an_ideal_solar_cell_0.5_μm_thick_by_direct_absorption_percent": 0.6}, "ground_state": {"method": "r²SCAN+rVV10", "program": "dft", "energy_above_hull_meV_per_atom": 123, "magnetic_order": "none"}, "notes_on_the_results": {"notes": ["Every transition is moved up by 0.65 eV, which makes the least direct gap 3.65 eV, as in HSE06. The band gap in HSE06 is 3.34 eV, and without phonons nothing is absorbed between the two.", "The transition across r²SCAN+rVV10's least direct gap, at the zone-boundary point k = (0.5, 0, 0.5), is allowed: its Kane energy 2|p|²/m is 2.27 eV, as a mean over polarisations.", "Some polarisation reaches 1 per μm at 3.65 eV, and at 3.89 eV all of them do, a spread of 0.24 eV. The first polarisation lies at 22° from a and the last at 53° from c, 86° apart.", "Up to 11 eV, the mean ε₂, smoothed by 0.1 eV, has 5 peaks, of which the lowest in energy and the most prominent are 2.2 at 4.5 eV, 4.7 at 6.0 eV, 5.0 at 6.9 eV and 4.0 at 8.4 eV.", "Spin–orbit coupling, which is left out, narrows the least direct gap by 0.09 eV, and may move the onsets by as much.", "The remaining notes are on the crystal's structure and ground state.", "The crystal's relaxation moved far from the starting structure."]}, "run_times": {"this_property": ["HSE06 single point with band energies (8 atoms, 72 k-points, bands at 7 k-points): 9 s on 16 vCPUs (AMD EPYC).", "r²SCAN+rVV10 single point with independent-particle optics (8 atoms, 112 k-points, 56-point k-mesh for the optics, 70 bands, k·p interpolation between the k-points): 48 s on 4 vCPUs (Intel Xeon).", "r²SCAN+rVV10 single point with independent-particle optics (8 atoms, 112 k-points, 1 k-point for the optics, 15 empty bands): 36 s on 4 vCPUs (Intel Xeon).", "Together these used 8.0 vCPU-minutes."]}}